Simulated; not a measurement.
{"title": "BCl₂* + H* → BCl* + HCl(g), at neighbouring atoms of two dimers in one row (Ge–BCl₂ and Ge–H) on otherwise H-covered Ge(001)-2×1", "sort": "elimination from an adsorbed fragment", "process": "epitaxy on Ge from the vapour, or its doping, pretreatment or contamination", "equation": "BCl₂* + H* → BCl* + HCl(g)", "surface": "H-covered Ge(001)-2×1: rows of dimers, eight to a cell. Each dangling bond bears H, except at the reacting site. The site is neighbouring atoms of two dimers in one row (Ge and Ge), of which the first bears BCl₂ and the second H. In the equation, * marks a group on the surface.", "series": [{"series": "elimination from an adsorbed fragment, as the reaction changes (crystal: Ge; face: (001)-2×1; cover of the other sites: H; site: neighbouring atoms of two dimers in one row)", "what_changes": "the reaction", "here": "BCl₂* + H* → BCl* + HCl(g), at neighbouring atoms of two dimers in one row (Ge–BCl₂ and Ge–H)"}, {"series": "elimination from an adsorbed fragment, as the crystal changes (reaction: BCl₂* + H* → BCl* + HCl(g); face: (001)-2×1; cover of the other sites: H; site: neighbouring atoms of two dimers in one row)", "what_changes": "the crystal", "here": "Ge, at neighbouring atoms of two dimers in one row (Ge–BCl₂ and Ge–H)"}, {"series": "elimination from an adsorbed fragment, as the site changes (reaction: BCl₂* + H* → BCl* + HCl(g); crystal: Ge; face: (001)-2×1; cover of the other sites: H)", "what_changes": "the site", "here": "at neighbouring atoms of two dimers in one row (Ge–BCl₂ and Ge–H)"}], "method": {"slab": "The slab has 7 atomic layers, and was built at the bulk's r²SCAN+rVV10 lattice constants. Its lowest two layers are held, as is the underside's ending of H. The top's reconstruction and cover were chosen, and weren't tested against others. For this record DFT relaxed all but the 64 held atoms of the slab's 162 (BGe₁₁₂H₄₇Cl₂), in a periodic cell of 16.00 by 16.00 Å at 90° (2.56 nm²) that is 25 Å high.", "dft": "Plane-wave PAW DFT in our DFT code, with a cutoff of 510 eV (around which the plane waves fade out), the single k-point (0.25, 0.25), Gaussian smearing of 0.02 eV and a dipole correction. Each gas is one molecule in a box, at the same cutoff. Structures were converged on r²SCAN+rVV10's own forces, to 0.03 eV/Å unless a doubt says otherwise, by our optimiser, in which a learned potential only chooses the next point. Each energy is then a single point with a search for lower electronic states, magnetic ones included. The values in HSE06-D3(BJ), rev-vdW-DF2, RPBE and ωB97M-V are such single points on r²SCAN+rVV10's structures, and not those methods' own minima or saddles. RPBE has no dispersion term, so can put a state that dispersion binds, as it does a large adsorbed molecule, far too high.", "search": "Paths were searched with the potential PET-MAD (PET-MAD-S 1.6, learned from r²SCAN without spin), with D3(BJ) added. From 4 choices of reacting atoms it relaxed 96 poses with the bonds half made, tried to climb from 6 of them to saddles, and drove the bonds from 10 other starts, and found 10 paths, repeats included. The choices were of these sorts: the group's Cl leaves with the other site's H; the group's Cl leaves with the other site's H, and its B atom bonds to that site. 4 of the lowest paths were then tried in DFT. The record gives one that runs downhill from the gas if there is one, and otherwise the lowest, preferring those without side reactions. Each saddle has a negative curvature in DFT, and was followed down on both sides. A lower path, or another reaction altogether, may exist.", "zero_point_terms": "They are harmonic, from the vibrations of 10 atoms at and around the reacting bonds, with all the others held. Each is for r²SCAN+rVV10's own states, and needn't suit a method whose value is between others."}, "known_errors": ["This sort of step hasn't been checked against measurements. Where 17 of our saddles' energies from the gas were set against experiments, mostly for small molecules on silicon and metals, r²SCAN+rVV10 was off by 0.38 eV on average (70% of their mean size), and too low in 16. On the same structures the error was 0.30 eV (55%) in rev-vdW-DF2, 0.28 eV (51%) in RPBE.", "In 94 random steps of this kind, a second search with two to four times the tries found a path more than 0.1 eV lower, or one with no barrier, in 6, where barriers averaged 1.0 eV. Six slower ones hadn't ended, and neither search can find a mechanism that wasn't among its routes.", "On our structures, mostly of non-metals, VASP's single points repeated 133 of r²SCAN+rVV10's barriers to 0.008 eV on average (1% of their mean size), and 159 reaction energies to 0.012 eV (1%). A finer k-mesh moved such values by under 0.01 eV on average (under 1%), and by 0.17 eV at most.", "Energies are electronic ones, extrapolated to no smearing, with no zero-point, thermal or entropy terms and no spin–orbit coupling. They hold for this slab and coverage, and the slab's size wasn't varied for this case."], "doubts": ["Some of these results are doubtful; see the notes after them."], "reacting_bonds": {"site_and_mechanism": "the group's Cl leaves with the other site's H, and its B atom bonds to that site", "bonds_to_form": ["Cl162–H159", "B160–Ge15"], "bonds_to_break": ["B160–Cl162", "Ge15–H159"]}, "outcome": "One saddle was found on the path.", "values": [{"quantity": "barrier", "definition": "The energy of the saddle less that of the surface before the step. The path itself starts 0.83 eV above the latter, and no barrier between those two was calculated.", "eV": {"r²SCAN+rVV10": 2.62, "HSE06-D3(BJ)": 2.73, "rev-vdW-DF2": 2.33, "RPBE": 2.44, "ωB97M-V": 3.19}, "agreement": "The slab's 4 methods with dispersion span 0.86 eV, or 33% of r²SCAN+rVV10's value.", "zero_point_term_to_add_eV": {"r²SCAN+rVV10": -0.1}}, {"quantity": "reverse barrier", "definition": "The energy of the saddle less that of the path's end.", "eV": {"r²SCAN+rVV10": 0.59, "HSE06-D3(BJ)": 0.67, "rev-vdW-DF2": 0.54, "RPBE": 0.59, "ωB97M-V": 0.84}, "agreement": "The slab's 4 methods with dispersion span 0.30 eV, or 51% of r²SCAN+rVV10's value.", "zero_point_term_to_add_eV": {"r²SCAN+rVV10": -0.05}}, {"quantity": "reaction energy", "definition": "The energy of the products apart less that of the surface before the step. It's negative where the step releases energy. The surface after was relaxed from this path's end, and may not be in its lowest form.", "eV": {"r²SCAN+rVV10": 2.25, "HSE06-D3(BJ)": 2.31, "rev-vdW-DF2": 1.99, "RPBE": 1.84, "ωB97M-V": 2.54}, "agreement": "The slab's 4 methods with dispersion agree on the sign, and span 0.55 eV, or 24% of r²SCAN+rVV10's value. RPBE, without dispersion, has the same sign as r²SCAN+rVV10.", "zero_point_term_to_add_eV": {"r²SCAN+rVV10": -0.07}}, {"quantity": "reaction energy before anything leaves", "definition": "The energy of the path's end less that of the surface before the step.", "eV": {"r²SCAN+rVV10": 2.03, "HSE06-D3(BJ)": 2.05, "rev-vdW-DF2": 1.79, "RPBE": 1.85, "ωB97M-V": 2.35}, "agreement": "The slab's 4 methods with dispersion agree on the sign, and span 0.56 eV, or 28% of r²SCAN+rVV10's value. RPBE, without dispersion, has the same sign as r²SCAN+rVV10.", "zero_point_term_to_add_eV": {"r²SCAN+rVV10": -0.05}}, {"quantity": "desorption energy of what leaves", "definition": "The energy of the products apart less that of the path's end. It includes the surface's relaxation afterwards, and no barrier to it was searched for.", "eV": {"r²SCAN+rVV10": 0.22, "HSE06-D3(BJ)": 0.26, "rev-vdW-DF2": 0.2, "RPBE": -0.01, "ωB97M-V": 0.19}, "agreement": "The slab's 4 methods with dispersion agree on the sign, and span 0.07 eV, or 32% of r²SCAN+rVV10's value.", "zero_point_term_to_add_eV": {"r²SCAN+rVV10": -0.02}}], "rate_constants": {"about": "log₁₀ of rates in s⁻¹ over one saddle at one site, by harmonic transition-state theory. Each takes its method's energies, and r²SCAN+rVV10's quantum vibrations of the atoms that the zero-point terms cover, with those under 50 cm⁻¹ raised to that. The spread is that of the methods with dispersion. It isn't the whole error, since tunnelling, other paths, anharmonic motion and the other atoms' entropy are left out. None is given where a barrier is too low for the theory, or from a molecule that the method binds by under 3kT. They haven't been checked against measurements, and aren't rates of growth or etching.", "tables": [{"of": "From the surface before the step over the saddle.", "rates": [{"celsius": 300, "log10_per_second": {"r²SCAN+rVV10": -9.1, "HSE06-D3(BJ)": -10.0, "rev-vdW-DF2": -6.5, "RPBE": -7.5, "ωB97M-V": -14.0}, "spread_in_decades": 7.5}, {"celsius": 400, "log10_per_second": {"r²SCAN+rVV10": -5.7, "HSE06-D3(BJ)": -6.5, "rev-vdW-DF2": -3.5, "RPBE": -4.3, "ωB97M-V": -9.9}, "spread_in_decades": 6.4}, {"celsius": 500, "log10_per_second": {"r²SCAN+rVV10": -3.2, "HSE06-D3(BJ)": -3.9, "rev-vdW-DF2": -1.3, "RPBE": -2.0, "ωB97M-V": -6.9}, "spread_in_decades": 5.6}]}, {"of": "Backwards from the path's end over the saddle. The molecule can desorb instead, so this doesn't rank gases by how readily they react.", "rates": [{"celsius": 300, "log10_per_second": {"r²SCAN+rVV10": 7.1, "HSE06-D3(BJ)": 6.4, "rev-vdW-DF2": 7.6, "RPBE": null, "ωB97M-V": 5.0}, "spread_in_decades": 2.6}, {"celsius": 400, "log10_per_second": {"r²SCAN+rVV10": 7.8, "HSE06-D3(BJ)": 7.2, "rev-vdW-DF2": 8.2, "RPBE": null, "ωB97M-V": null}}, {"celsius": 500, "log10_per_second": {"r²SCAN+rVV10": null, "HSE06-D3(BJ)": 7.8, "rev-vdW-DF2": null, "RPBE": null, "ωB97M-V": null}}]}]}, "states": {"about": "All of these are r²SCAN+rVV10's, unless a key names another method. An atom's number is its place in the cell, and a bonded neighbour is any atom within about 1.3 times the sum of the covalent radii, which at a saddle can be a mere contact. Energies count from the surface before the step, with any arriving gas far away. An imaginary wavenumber is from DFT's curvature along a direction that the optimiser's model gave, so its size is a lower limit. Stiff vibrations are the harmonic ones above 1300 cm⁻¹, of the atoms around the reacting bonds alone. Bader's charges are left out where their basins were doubtful, and on a slab with covalent bonds between like atoms, where their signs can mislead. Löwdin's are on another scale, and are too positive by the electrons that their orbitals miss, as their mean shows. A slab's gap and edges are those of the whole thin slab at its k-points, surface states and underside included, so they aren't the material's own. Those points omit Γ, so they can overstate even the slab's gap, and serve only to compare states. Where a molecule has no bound empty level, its LUMO is a state of its box. The dipole is the whole cell's, and is positive where its positive end is on top.", "in_order": [{"state": "the surface before the step", "is": "a minimum", "energy_eV": 0.0, "lengths_Å": {"Cl162–H159": 3.35, "B160–Ge15": 4.44, "B160–Cl162": 1.75, "Ge15–H159": 1.54}, "stiff_vibrations_per_cm": [2052, 2059], "bonded_neighbours_Å": {"Ge15": "H159 1.54, Ge31 2.45, Ge27 2.45, Ge16 2.50", "H159": "Ge15 1.54", "B160": "Cl162 1.75, Cl161 1.75, Ge11 2.04", "Cl162": "B160 1.75"}, "loewdin_charges_e": {"Ge15": 0.09, "H159": -0.02, "B160": 0.02, "Cl162": 0.02, "mean of all atoms": 0.03}, "gap_eV": {"r²SCAN+rVV10": 1.77, "HSE06-D3(BJ)": 2.16}, "band_edges_from_the_vacuum_eV": {"r²SCAN+rVV10": {"highest_filled": -5.17, "lowest_empty": -3.4}, "HSE06-D3(BJ)": {"highest_filled": -5.35, "lowest_empty": -3.19}}, "dipole_e_Å": 0.12}, {"state": "the path's start", "is": "a minimum", "energy_eV": 0.83, "lengths_Å": {"Cl162–H159": 2.56, "B160–Ge15": 3.14, "B160–Cl162": 1.79, "Ge15–H159": 1.87}, "other_bonds_since_the_reactants": "H159–B160 formed"}, {"state": "the saddle", "is": "a saddle", "energy_eV": 2.62, "lengths_Å": {"Cl162–H159": 1.62, "B160–Ge15": 2.34, "B160–Cl162": 2.46, "Ge15–H159": 2.09}, "angles_deg": {"B160–Cl162–H159": 33, "Ge15–H159–Cl162": 169, "Cl162–B160–Ge15": 100, "H159–Ge15–B160": 37}, "imaginary_wavenumber_per_cm": 696, "stiff_vibrations_per_cm": [1347, 2072], "bonded_neighbours_Å": {"Ge15": "B160 2.34, Ge27 2.44, Ge16 2.50, Ge31 2.55", "H159": "B160 1.42, Cl162 1.62", "B160": "H159 1.42, Cl161 1.76, Ge11 2.11, Ge15 2.34", "Cl162": "H159 1.62"}, "loewdin_charges_e": {"Ge15": 0.15, "H159": 0.2, "B160": -0.15, "Cl162": -0.3, "mean of all atoms": 0.03}, "gap_eV": {"r²SCAN+rVV10": 1.52, "HSE06-D3(BJ)": 1.91}, "dipole_e_Å": -0.33}, {"state": "the path's end", "is": "a minimum", "energy_eV": 2.03, "lengths_Å": {"Cl162–H159": 1.3, "B160–Ge15": 2.09, "B160–Cl162": 3.59, "Ge15–H159": 3.12}, "stiff_vibrations_per_cm": [2067, 2621], "bonded_neighbours_Å": {"Ge15": "B160 2.09, Ge16 2.49, Ge27 2.54, Ge31 2.54", "H159": "Cl162 1.30", "B160": "Cl161 1.78, Ge11 2.09, Ge15 2.09, Ge27 2.31", "Cl162": "H159 1.30"}, "loewdin_charges_e": {"Ge15": 0.13, "H159": 0.24, "B160": -0.3, "Cl162": -0.21, "mean of all atoms": 0.03}, "gap_eV": {"r²SCAN+rVV10": 1.51, "HSE06-D3(BJ)": 1.9}, "dipole_e_Å": -0.21, "other_bonds_since_the_reactants": "Ge27–B160 formed"}, {"state": "the surface after the step", "is": "a minimum", "lengths_Å": {"B160–Ge15": 2.09}, "stiff_vibrations_per_cm": [2049], "bonded_neighbours_Å": {"Ge15": "B160 2.09, Ge16 2.49, Ge31 2.54, Ge27 2.54", "B160": "Cl161 1.78, Ge11 2.09, Ge15 2.09, Ge27 2.32"}, "loewdin_charges_e": {"Ge15": 0.12, "B160": -0.25, "mean of all atoms": 0.03}, "gap_eV": {"r²SCAN+rVV10": 1.55, "HSE06-D3(BJ)": 1.94}, "band_edges_from_the_vacuum_eV": {"r²SCAN+rVV10": {"highest_filled": -5.21, "lowest_empty": -3.67}, "HSE06-D3(BJ)": {"highest_filled": -5.38, "lowest_empty": -3.45}}, "dipole_e_Å": 0.06, "other_bonds_since_the_reactants": "Ge27–B160 formed"}, {"state": "the leaving gas", "is": "a molecule of HCl", "lengths_Å": {"Cl162–H159": 1.28}, "stiff_vibrations_per_cm": [2971], "bonded_neighbours_Å": {"H159": "Cl162 1.28", "Cl162": "H159 1.28"}, "loewdin_charges_e": {"H159": 0.28, "Cl162": -0.19, "mean of all atoms": 0.05}, "homo_lumo_gap_eV": {"r²SCAN+rVV10": 7.77, "HSE06-D3(BJ)": 8.29}}]}, "structures": {"about": "Positions in Å of the reacting groups and the atoms that hold them, with the vacuum along +z. The slab is periodic in its plane, so two bonded atoms may be printed a cell apart. The minima and saddles are r²SCAN+rVV10's.", "the path's start": "Ge11 8.76 8.21 15.42; Ge15 8.83 11.79 15.14; Ge16 11.32 11.95 15.30; Ge27 8.16 9.90 13.78; Ge31 8.07 13.99 14.18; H159 8.51 10.64 16.58; B160 8.08 9.44 17.08; Cl161 6.27 9.56 17.10; Cl162 8.89 9.19 18.65", "the saddle": "Ge11 8.79 8.24 15.38; Ge15 8.81 11.72 15.25; Ge16 11.30 11.93 15.30; Ge27 8.19 9.93 13.71; Ge31 8.07 13.93 14.21; H159 8.93 10.79 17.11; B160 8.04 9.88 16.47; Cl161 6.34 9.98 16.91; Cl162 9.32 10.17 18.56", "the path's end": "Ge11 8.84 8.21 15.42; Ge15 8.83 11.80 15.42; Ge16 11.32 11.95 15.30; Ge27 8.17 10.00 13.76; Ge31 8.09 13.89 14.20; H159 9.43 9.89 17.81; B160 7.97 10.00 16.06; Cl161 6.29 10.00 16.64; Cl162 10.17 9.91 18.89"}, "notes_on_the_results": {"doubts": ["The path's start lies 0.83 eV above the surface before the step. No path up to it was converged, so a higher saddle may lie there."]}, "run_times": ["relaxations with the learned potential PET-MAD and D3(BJ) (162 atoms): 65 s on 8 vCPUs (AMD EPYC).", "search for the step's paths with the learned potential PET-MAD and D3(BJ) (162 atoms): 4,722 s on 16 vCPUs (AMD EPYC).", "r²SCAN+rVV10 relaxation in our DFT code, with the learned potential PET-MAD choosing the steps, 2 runs (160 to 162 atoms): 140 to 218 s each on 16 vCPUs (AMD EPYC, Intel Xeon).", "r²SCAN+rVV10 single point in our DFT code, with a search for lower electronic states, 7 runs (160 to 162 atoms): 230 to 2,501 s each on 16 vCPUs (AMD EPYC, AMD EPYC 9755, Intel Xeon, Intel Xeon 6975P-C).", "r²SCAN+rVV10 search for saddles and their ends in our DFT code, with the learned potential PET-MAD choosing the steps (162 atoms): 10,306 s on 16 vCPUs (Intel Xeon).", "r²SCAN+rVV10 relaxation of a molecule in our DFT code, with the learned potential PET-MAD choosing the steps (2 atoms): 22 s on 8 vCPUs (Intel Xeon).", "r²SCAN+rVV10 single point of a molecule in our DFT code, with a search for lower electronic states (2 atoms): 28 s on 8 vCPUs (Intel Xeon).", "rev-vdW-DF2 single point of a molecule in our DFT code, with a search for lower electronic states (2 atoms): 16 s on 8 vCPUs (Intel Xeon).", "RPBE single point of a molecule in our DFT code, with a search for lower electronic states (2 atoms): 9 s on 8 vCPUs (Intel Xeon).", "HSE06-D3(BJ) single point of a molecule in our DFT code, with a search for lower electronic states (2 atoms): 15 s on 8 vCPUs (Intel Xeon).", "ωB97M-V single point of a molecule in our DFT code, with a search for lower electronic states (2 atoms): 44 s on 8 vCPUs (Intel Xeon).", "rev-vdW-DF2 single point in our DFT code, with a search for lower electronic states (162 atoms): 200 s on 16 vCPUs (AMD EPYC).", "RPBE single point in our DFT code, with a search for lower electronic states (162 atoms): 151 s on 16 vCPUs (AMD EPYC).", "HSE06-D3(BJ) single point in our DFT code, with a search for lower electronic states (162 atoms): 40 s on one H100.", "ωB97M-V single point in our DFT code, with a search for lower electronic states (162 atoms): 116 s on one H100.", "rev-vdW-DF2 single points on 3 structures in our DFT code, with a search for lower electronic states (162 atoms): 1,251 s on 16 vCPUs (Intel Xeon).", "RPBE single points on 3 structures in our DFT code, with a search for lower electronic states (162 atoms): 419 s on 16 vCPUs (AMD EPYC).", "HSE06-D3(BJ) single points on 3 structures in our DFT code, with a search for lower electronic states (162 atoms): 138 s on one H100.", "ωB97M-V single points on 3 structures in our DFT code, with a search for lower electronic states (162 atoms): 349 s on one H100.", "r²SCAN+rVV10 force constants by finite differences in our DFT code, 4 runs (160 to 162 atoms): 2,090 to 3,004 s each on 16 vCPUs (Intel Xeon).", "r²SCAN+rVV10 force constants by finite differences in our DFT code (2 atoms): 36 s on 8 vCPUs (Intel Xeon)."]}